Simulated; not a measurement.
{"formula": "Ba2SrLaS4", "space_group": "P2/m", "property": "orbital make-up of the electronic states", "method": {"name": "r²SCAN+rVV10, with Löwdin's projections of the states", "program": "our DFT code", "known_error": "In our tests on 61 crystals, our DFT code and VASP agreed within 0.05 eV on a centre and 1 point on a share nine times in ten, but another choice of orbitals often changes a share by 10 to 60% of itself, and typically moves a centre by 0.1 eV, or by 0.3 for an early metal's d and 0.7 for a metal's p."}, "notes": ["Our DFT code projects the states on free atoms' orbitals, made orthogonal by Löwdin's method, and our own script averages over energy, so counts and shares are approximate.", "A shell's centre is the mean energy of the middle 80% of its filled states, over all its element's atoms, and its marks are the means around their 10% and 90% points. Its count includes its share of the bonds, so a formally empty shell has one too.", "Energies are from the Fermi level, and states are counted down to −12 eV, or −17 for Ba 5p, La 5d and S 3p. A shell may have gaps between its marks, so its centre is a mean and needn't be a level. Weight in a distant band can pull a mark far out, and the centre too.", "Densities of states are of both spins, and are converged to about 5%, except beside narrow peaks and in dips. Those at the Fermi level are averaged over about 0.1 eV, so beside a steep edge they take in its tail.", "The rest of the states lies in shells that aren't named, such as most elements' outer s, or in no orbital, as between the atoms. Most metals' empty p shells aren't projected on, so their neighbours' counts and shares take in part of that weight.", "The empty d shells of Ba and Sr are projected on for the shares, and not for the counts.", "The d shells of Ba, Sr and La are wide enough to take in part of the neighbours' states, so their weight in the filled states and at the Fermi level can be too high.", "The f shell of La is empty in the free atom, so its count is mixed in from other states, and its weight in the filled states and at the Fermi level depends much on the projection.", "These states are calculated without spin–orbit coupling, which would split Ba 5p."], "values": {"filled_shells": {"Ba 5p": {"electrons_per_atom": 6.0, "centre_eV": -14.29, "lower_mark_eV": -15.0, "upper_mark_eV": -13.0}, "La 5d": {"electrons_per_atom": 2.0, "centre_eV": null, "lower_mark_eV": null, "upper_mark_eV": -0.3}, "La 4f": {"electrons_per_atom": 0.2, "centre_eV": -3.46, "lower_mark_eV": -4.3, "upper_mark_eV": -0.9}, "S 3p": {"electrons_per_atom": 5.2, "centre_eV": -4.02, "lower_mark_eV": -4.8, "upper_mark_eV": -3.4}}, "states_at_the_fermi_level_per_eV_per_atom": 0.26, "mean_states_per_eV_per_atom_in_ranges_from_the_fermi_level": {"−1.5 to 0 eV": 0.083, "−0.3 to 0 eV": 0.23, "0 to 0.3 eV": 0.33, "0 to 1.5 eV": 1.07}, "shares_at_the_fermi_level_percent": {"Ba 5d": 43, "La 5d": 32, "Sr 4d": 10, "S 3p": 6, "La 4f": 4, "the rest": 4}, "states_at_the_fermi_level_per_eV_per_atom_of_its_element": {"Ba 5d": 0.45, "Sr 4d": 0.21, "La 5d": 0.67, "La 4f": 0.091, "S 3p": 0.028}}, "structure": {"cell": {"a": 7.483, "b": 4.316, "c": 7.588, "beta": 109.17}, "sites": [["Ba", "1a", 0, 0, 0], ["Ba", "1e", 0.5, 0.5, 0], ["Sr", "1f", 0, 0.5, 0.5], ["La", "1g", 0.5, 0, 0.5], ["S", "2m", 0.2489, 0, 0.7294], ["S", "2n", 0.262, 0.5, 0.2728]], "relaxed_in": "r²SCAN+rVV10", "starting_structure": "a calculated one from the Alexandria database"}, "ground_state": {"method": "r²SCAN+rVV10", "program": "our DFT code", "energy_above_hull_meV_per_atom": 27, "magnetic_order": "none"}, "notes_on_the_results": {"notes": ["Part of La 5d lies far down, among the s bands, which pull its lower mark down to −12.0 eV, and can pull its centre too, which comes out at −4.28 eV, so neither is given as a value.", "Within 1.5 eV of the Fermi level the density of states, per eV and atom and averaged over about 0.1 eV, is highest (4.40) at the upper end of that range. Unaveraged, it is under 0.002, as in a gap or a very light band, from about −3.04 to −0.84 eV."]}, "run_times": {"this_property": ["Our DFT code, r²SCAN+rVV10 single point with density of states, 2 runs (8 atoms, 200 k-points, 1,350-point k-mesh for the density of states): 30 to 34 s each on 16 vCPUs (AMD EPYC).", "Of these, the runs added for the analysis of the shells (methods run: r²SCAN+rVV10) used 8.0 vCPU-minutes.", "Of these, the runs added for the analysis of the Fermi level (methods run: r²SCAN+rVV10) used 9.1 vCPU-minutes.", "A calculation may also rest on runs that weren't added for it."]}}